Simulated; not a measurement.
{"formula": "ZnMnS2", "space_group": "P3m1", "property": "band gap", "method": {"name": "HSE06, without phonons or spin–orbit coupling", "program": "dft", "known_error": "In our tests on eight chalcogenides of divalent manganese, HSE06 missed the measured gap by 0.3 eV on average, and was about 1 eV too narrow in the one oxide."}, "notes": ["Whether the gap is direct is judged in the zone of the magnetic cell, which is 4 times as large as the crystal's primitive cell and folds its bands.", "Excitations within a partly filled d shell can absorb light far below this gap.", "The remaining notes are on the crystal's structure and ground state.", "r²SCAN can choose the wrong magnetic order, or give one to a crystal that really has none."], "caution": "The crystal's structure or ground state is in some doubt; see the notes after the results.", "values": {"band_gap_eV": 3.29, "gap_type": "indirect, but nearly direct", "least_direct_gap_eV": 3.32}, "structure": {"cell": {"a": 3.851, "c": 6.393}, "sites": [["Zn", "1a", 0, 0, 0], ["Mn", "1b", "1/3", "2/3", 0.4988], ["S", "1a", 0, 0, 0.6338], ["S", "1b", "1/3", "2/3", 0.1204]], "relaxed_in": "r²SCAN", "starting_structure": "a calculated one from the Materials Project"}, "ground_state": {"method": "r²SCAN", "program": "dft", "energy_above_hull_meV_per_atom": 17, "band_gap_eV": 2.39, "magnetic_order": "antiferromagnetic"}, "notes_on_the_results": {"notes": ["The remaining notes are on the crystal's structure and ground state.", "A non-collinear magnetic order, of which none was calculated, is likely to be lower.", "In its magnetic order, a distortion strains the crystal by up to 0.2% and shifts atoms by up to 0.02 Å, which is averaged out in the structure that is given."]}, "run_times": {"this_property": ["HSE06 single point with band energies (16 atoms, 24 k-points, bands at 6 k-points, spin-polarised): 88 s on 16 vCPUs (AMD EPYC)."]}}